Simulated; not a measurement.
{"formula": "MgRh2O4", "space_group": "Fd-3m", "property": "elastic stiffness", "method": {"name": "r²SCAN, from the stresses under strains of about 1% with the atoms relaxed, at 0 K", "program": "dft", "known_error": "In our tests of r²SCAN on semiconductors and insulators without moments, the bulk modulus was typically 6% from the measured one (167 crystals), and the shear modulus 4%, mostly too high (57)."}, "notes": ["The constants are the independent ones, in Voigt's notation.", "The first three moduli are a polycrystal's, as Hill's means of Reuss's and Voigt's bounds, and they give the sound speeds and the Debye temperature. The hydrostatic bulk modulus is a single crystal's, in the limit of zero pressure. The minimum conductivity is Cahill's estimate of what vibrations alone would carry in the same solid fully disordered, at high temperature, and isn't the crystal's.", "An elastically stable crystal can still have unstable vibrations.", "The remaining notes are on the crystal's structure and ground state.", "In our tests on compounds of Rh, Ir, Pd, Pt or Au with oxygen or a halogen, the gap in r²SCAN was typically 30 to 50% narrower than HSE06's, which may itself be too wide."], "structure": {"origin_choice": 2, "cell": {"a": 8.548}, "sites": [["Mg", "8a", 0.125, 0.125, 0.125], ["Rh", "16d", 0.5, 0.5, 0.5], ["O", "32e", 0.26, 0.26, 0.26]], "relaxed_in": "r²SCAN", "starting_structure": "a measured one from the Crystallography Open Database"}, "values": {"bulk_modulus_GPa": 188, "shear_modulus_GPa": 57.6, "young_modulus_GPa": 157, "poisson_ratio": 0.36, "elastically_stable": true, "elastic_constants_GPa": {"C11": 247, "C12": 159, "C44": 69.0}, "density_g_per_cm3": 6.26, "hydrostatic_bulk_modulus_GPa": 188, "bulk_modulus_bounds_GPa": [188, 188], "shear_modulus_bounds_GPa": [56.3, 59.0], "universal_anisotropy_index": 0.24, "bulk_over_shear_modulus": 3.26, "young_moduli_along_x_y_z_GPa": [122, 122, 122], "linear_compressibilities_along_x_y_z_per_TPa": [1.77, 1.77, 1.77], "longitudinal_sound_speed_km_per_s": 6.51, "transverse_sound_speed_km_per_s": 3.04, "mean_sound_speed_km_per_s": 3.42, "debye_temperature_K": 455, "minimum_lattice_thermal_conductivity_W_per_m_K": 1.4}, "ground_state": {"method": "r²SCAN", "program": "dft", "energy_above_hull_meV_per_atom": 0, "magnetic_order": "none"}, "run_times": {"this_property": ["r²SCAN relaxation in a fixed cell for the elastic constants, 2 runs (14 atoms, 5×5×5 k-mesh, 4 steps): 15 to 25 s each on 16 vCPUs (Intel Xeon).", "r²SCAN relaxation in a fixed cell for the elastic constants (14 atoms, 5×5×5 k-mesh, 1 step): 5 s on 4 vCPUs (AMD EPYC).", "Together these used 11 vCPU-minutes."]}}